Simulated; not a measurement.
{"formula": "Ba3Ag2Zn", "space_group": "Pnma", "property": "electric field gradients and quadrupole couplings", "method": {"name": "r²SCAN", "program": "dft", "known_error": "In our tests on 74 crystals, 83 quadrupole couplings of various elements lay typically 10% from the measured ones, and within 25% four times in five, though small ones can be far off."}, "notes": ["The gradients are for atoms at rest. Vzz is the tensor's principal value of largest size. A coupling is the size of eQVzz/h, for the isotope's tabulated quadrupole moment Q (Stone, IAEA, INDC(NDS)-0833, 2021). A site's number counts its element's sites in the structure's order."], "caution": "Some of these results are doubtful; see the notes after them.", "values": {"sites": {"Ba1": {"Vzz_1e21_V_per_m2": -4.82, "asymmetry": 0.58, "isotope": "137Ba", "quadrupole_coupling_size_MHz": 27.5, "highest_NQR_line_MHz": 14.5}, "Ba2": {"Vzz_1e21_V_per_m2": 4.75, "asymmetry": 0.84, "isotope": "137Ba", "quadrupole_coupling_size_MHz": 27.1, "highest_NQR_line_MHz": 15.1}, "Ba3": {"Vzz_1e21_V_per_m2": 5.4, "asymmetry": 0.46, "isotope": "137Ba", "quadrupole_coupling_size_MHz": 30.8, "highest_NQR_line_MHz": 15.9}, "Ag1": {"Vzz_1e21_V_per_m2": -5.84, "asymmetry": 0.51}, "Ag2": {"Vzz_1e21_V_per_m2": 6.08, "asymmetry": 0.76}, "Zn": {"Vzz_1e21_V_per_m2": 2.55, "asymmetry": 0.32, "Vzz_axis": "at 84° to its shortest bond (to Ag)", "isotope": "67Zn", "quadrupole_coupling_size_MHz": 7.51, "highest_NQR_line_MHz": 2.21}}}, "structure": {"cell": {"a": 13.55, "b": 4.678, "c": 13.925}, "sites": [["Ba", "4c", 0.0589, 0.25, 0.1246], ["Ba", "4c", 0.2108, 0.25, 0.8053], ["Ba", "4c", 0.378, 0.25, 0.0576], ["Ag", "4c", 0.2977, 0.25, 0.4839], ["Ag", "4c", 0.4687, 0.25, 0.8168], ["Zn", "4c", 0.1197, 0.25, 0.3651]], "relaxed_in": "r²SCAN", "starting_structure": "a calculated one from the Alexandria database"}, "ground_state": {"method": "r²SCAN", "program": "dft", "energy_above_hull_meV_per_atom": 26, "magnetic_order": "none"}, "notes_on_the_results": {"notes": ["At Ba1, Ba2, Ba3, Ag1 and Ag2, a coarser mesh of k-points may change the gradient by up to a quarter, or by 0.04 × 10²¹ V/m² where it is small.", "Where the asymmetry is near 1, Vzz's sign and axis say little."]}, "run_times": {"this_property": ["r²SCAN single point with electric field gradients, 2 runs (24 atoms): 47 s (108 k-points) and 93 s (224 k-points) on 16 vCPUs (Intel Xeon)."]}}